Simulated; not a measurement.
{"formula": "Sc5TiPd6", "space_group": "Immm", "property": "plasma frequency and Fermi velocity", "method": {"name": "r²SCAN", "program": "The DFT code and BoltzTraP2 26.3.1", "known_error": "In our tests on 28 metals, its plasma frequencies missed the measured ones by 13% in the median and were mostly too high, most of all in the magnets Fe and FeSn, at 1.7 and 2.6 times the measured."}, "notes": ["BoltzTraP2 interpolated the bands from 2800 irreducible k-points. The sums over the Fermi surface are at 300 K, without spin–orbit coupling. The plasma frequency is Drude's, unscreened. All electrons are taken to have one mean free path λ, which isn't calculated. Correlations that make electrons heavier are left out."], "structure": {"cell": {"a": 4.618, "b": 6.567, "c": 13.898}, "sites": [["Sc", "2a", 0, 0, 0], ["Sc", "4i", 0, 0, 0.3309], ["Sc", "4j", 0.5, 0, 0.1656], ["Ti", "2d", 0.5, 0, 0.5], ["Pd", "4h", 0, 0.2319, 0.5], ["Pd", "8l", 0, 0.2603, 0.1582]], "relaxed_in": "r²SCAN", "starting_structure": "a calculated one from the Alexandria database"}, "values": {"plasma_frequency_eV": 4.9, "rms_fermi_velocity_1e5_m_per_s": 4.69, "resistivity_times_mean_free_path_1e-16_ohm_m2": 10.4, "lowest_plasma_frequency_eV": 4.38, "highest_plasma_frequency_eV": 5.23, "resistivity_times_mean_free_path_along_best_axis_1e-16_ohm_m2": 9.13, "resistivity_times_mean_free_path_along_worst_axis_1e-16_ohm_m2": 12.8}, "ground_state": {"method": "r²SCAN", "program": "dft", "energy_above_hull_meV_per_atom": 29, "magnetic_order": "none"}, "notes_on_the_results": {"notes": ["The plasma frequency is 5.23 eV along a, 5.04 along b and 4.38 along c, with a root mean square of 4.90. On their own k-mesh, these sums have 0.73 states per eV and atom at the Fermi level.", "The resistivity times λ is 9.13 × 10⁻¹⁶ Ω m² along a, 9.86 along b and 12.8 along c, with a harmonic mean of 10.4."]}, "run_times": {"this_property": ["r²SCAN single point with band energies, 12 runs (12 atoms, 192 k-points): from 13 s (bands at 66 k-points) to 40 s (bands at 934 k-points) on 16 vCPUs (AMD EPYC), summing to 5.4 min.", "BoltzTraP2, band interpolation and Boltzmann transport, 5 runs (12 atoms, 9 bands): from 4 s (66 irreducible k-points) to 48 s (2,800 irreducible k-points) on 4 vCPUs (AMD EPYC), summing to 72 s.", "Together these used 91 vCPU-minutes."]}}